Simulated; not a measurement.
{"title": "Surface group's replacement, on hydroxylated bixbyite Y₂O₃(111), with 3.1 bridging OH per nm²: CF₃COOH replaces a surface OH with O₂CCF₃, releasing H₂O", "sort": "surface group's replacement", "process": "Steps of this sort occur in a surface's treatment before or during atomic layer deposition. These molecules and this surface are one of many combinations that were calculated for comparison, and need not be a working process.", "equation": "OH* + CF₃COOH → O₂CCF₃* + H₂O", "notation": "A star marks what is bound to the surface.", "surface": "hydroxylated bixbyite Y₂O₃(111), with 3.1 bridging OH per nm²", "molecules": ["CF₃COOH, trifluoroacetic acid", "H₂O, water"], "series": [{"series": "on several surfaces: CF₃COOH replaces a surface OH with O₂CCF₃, releasing H₂O", "what_changes": "the surface", "here": "hydroxylated bixbyite Y₂O₃(111), with 3.1 bridging OH per nm²"}, {"series": "on hydroxylated bixbyite Y₂O₃(111), with 3.1 bridging OH per nm²: HY replaces a surface OH with Y, releasing H₂O", "what_changes": "the molecule HY", "here": "CF₃COOH"}], "method": {"slab": "The slab was cut from the bulk crystal, with 3 trilayers, of which the lowest is held. Water was split on it, at places that were sought with the learned potential PET-MAD and ranked in r²SCAN+rVV10. Its back has the same ending, which is held too. The cell has r²SCAN+rVV10's own lattice constants. For this record DFT relaxed all but the 49 held atoms of the slab's 138 (Y₄₈H₁₂O₇₈), in a periodic cell of 14.97 by 14.97 Å at 120° (1.94 nm²) that is 30 Å high.", "dft": "Plane-wave PAW DFT in our DFT code, with a cutoff of 570 eV (around which the plane waves fade out), the Γ point alone, Gaussian smearing of 0.01 eV and a dipole correction. Each gas is one molecule in a box, at the same cutoff. Structures were converged on r²SCAN+rVV10's own forces, to 0.03 eV/Å unless a doubt says otherwise, by our optimiser, in which a learned potential only chooses the next point. Each energy is then a single point with a search for lower electronic states, magnetic ones included. The values in HSE06-D3(BJ), rev-vdW-DF2, RPBE and ωB97M-V are such single points on r²SCAN+rVV10's structures, and not those methods' own minima or saddles. RPBE has no dispersion term, so can put a state that dispersion binds, as it does a large adsorbed molecule, far too high.", "search": "Paths were searched with the potential PET-MAD (PET-MAD-S 1.6, learned from r²SCAN without spin), with D3(BJ) added. From 6 choices of reacting atoms it relaxed 336 poses with the bonds half made, tried to climb from 53 of them to saddles, and drove the bonds from 30 other starts, and found 13 paths, repeats included. The choices were of these sorts: in place of an OH bonded to three Y, with the molecule's hydrogen going straight to the OH; in place of an OH bonded to three Y, with the acid's other oxygen binding. A second learned potential made 153 further searches for saddles and relaxed 200 poses of the adsorbed gas. 4 of the lowest paths were then tried in DFT. A path, or another reaction altogether, may exist.", "warnings": "The optimiser's points go through the program's interface for dynamics, which can warn of a trajectory's energy whenever the search jumps to an unrelated structure. A real change of electronic state at a given structure shows against its single point, and is then listed as a doubt."}, "known_errors": ["This sort of step hasn't been checked against measurements. Where 17 of our saddles' energies from the gas were set against experiments, mostly for small molecules on silicon and metals, r²SCAN+rVV10 was off by 0.38 eV on average (70% of their mean size), and too low in 16. On the same structures the error was 0.30 eV (55%) in rev-vdW-DF2, 0.28 eV (51%) in RPBE.", "In 97 random steps of this kind, searched with one potential, a second search with twice the tries found a path more than 0.1 eV lower, or one with no barrier, in 16, where barriers averaged 0.9 eV. Three slower ones hadn't ended, and neither search can find a mechanism that wasn't among its routes.", "On our structures, mostly of non-metals, VASP's single points repeated 133 of r²SCAN+rVV10's barriers to 0.008 eV on average (1% of their mean size), and 159 reaction energies to 0.012 eV (1%). A finer k-mesh moved such values by under 0.01 eV on average (under 1%), and by 0.17 eV at most.", "Energies are electronic ones, extrapolated to no smearing, with no zero-point, thermal or entropy terms and no spin–orbit coupling. They hold for this slab and coverage, and the slab's size wasn't varied for this case."], "doubts": ["Some of these results are doubtful; see the notes after them."], "reacting_bonds": {"where_the_product's_search_began": "in place of an OH bonded to three Y, with the acid's other oxygen binding", "bonds_to_form": ["H146–O132", "Y111–O141"], "bonds_to_break": ["O139–H146"], "bonds_free_to_break_or_stay": ["Y102–O132", "Y111–O132", "Y116–O132"]}, "outcome": "No path for this step was found, so the barrier is unknown. One search ended thus: “The search hadn't ended after 540 DFT calculations.” The product is the lowest that a separate search with the potential found, relaxed by DFT.", "values": [{"quantity": "barrier", "definition": "No path was found.", "eV": null}, {"quantity": "reaction energy", "definition": "The energy of the products apart less that of the reactants apart. It's negative where the step releases energy.", "eV": {"r²SCAN+rVV10": -1.27, "HSE06-D3(BJ)": -1.23, "rev-vdW-DF2": -1.07, "RPBE": -0.47, "ωB97M-V": -1.26}, "agreement": "The slab's 4 methods with dispersion agree on the sign, and span 0.20 eV, or 16% of r²SCAN+rVV10's value. RPBE, without dispersion, has the same sign as r²SCAN+rVV10."}], "states": {"about": "All of these are r²SCAN+rVV10's, unless a key names another method. An atom's number is its place in the cell, and a bonded neighbour is any atom within about 1.3 times the sum of the covalent radii, which at a saddle can be a mere contact. Stiff vibrations are the harmonic ones above 1300 cm⁻¹, of the atoms around the reacting bonds alone. A slab's gap and edges are those of the whole thin slab at its k-points, surface states and underside included, so they aren't the material's own. Where a molecule has no bound empty level, its LUMO is a state of its box. The dipole is the whole cell's, and is positive where its positive end is on top.", "in_order": [{"state": "the surface before the step", "is": "a minimum", "lengths_Å": {"Y102–O132": 2.79, "Y111–O132": 2.5, "Y116–O132": 2.41}, "stiff_vibrations_per_cm": [3835], "bonded_neighbours_Å": {"Y102": "O101 2.23, O79 2.25, O123 2.25, O95 2.26, O99 2.28, O132 2.79", "Y111": "O122 2.22, O85 2.27, O96 2.31, O119 2.31, O101 2.33, O132 2.50", "Y116": "O96 2.15, O125 2.23, O95 2.23, O90 2.34, O132 2.41, O129 2.47", "O132": "H138 0.96, Y116 2.41, Y111 2.50, Y102 2.79"}, "bader_charges_e": {"Y102": 2.21, "Y111": 2.24, "Y116": 2.24, "O132": -1.35}, "gap_eV": {"r²SCAN+rVV10": 3.87, "HSE06-D3(BJ)": 4.67}, "band_edges_from_the_vacuum_eV": {"r²SCAN+rVV10": {"highest_filled": -5.13, "lowest_empty": -1.26}, "HSE06-D3(BJ)": {"highest_filled": -5.8, "lowest_empty": -1.14}}, "dipole_e_Å": 0.03}, {"state": "the arriving gas", "is": "a molecule of C₂HO₂F₃", "lengths_Å": {"O139–H146": 0.97}, "stiff_vibrations_per_cm": [3724], "bonded_neighbours_Å": {"O139": "H146 0.97, C140 1.34", "O141": "C140 1.19", "H146": "O139 0.97"}, "bader_charges_e": {"O139": -1.14, "O141": -1.18, "H146": 0.61}, "homo_lumo_gap_eV": {"r²SCAN+rVV10": 5.75, "HSE06-D3(BJ)": 7.22}}, {"state": "the surface after the step", "is": "a minimum", "lengths_Å": {"Y111–O141": 2.4}, "bonded_neighbours_Å": {"Y102": "O123 2.23, O99 2.25, O79 2.25, O101 2.27, O95 2.29, O139 2.63, F143 2.63", "Y111": "O122 2.17, O85 2.25, O119 2.25, O96 2.32, O101 2.38, O141 2.40", "Y116": "O96 2.16, O125 2.22, O95 2.23, O90 2.28, O129 2.44, O139 2.62", "O139": "C140 1.26, Y116 2.62, Y102 2.63", "O141": "C140 1.24, Y111 2.40"}, "bader_charges_e": {"Y102": 2.21, "Y111": 2.23, "Y116": 2.23, "O139": -1.3, "O141": -1.27}, "gap_eV": {"r²SCAN+rVV10": 3.85, "HSE06-D3(BJ)": 4.73}, "band_edges_from_the_vacuum_eV": {"r²SCAN+rVV10": {"highest_filled": -5.45, "lowest_empty": -1.59}, "HSE06-D3(BJ)": {"highest_filled": -6.13, "lowest_empty": -1.4}}, "dipole_e_Å": -0.3, "other_bonds_since_the_reactants": "Y102–O139, Y102–F143 and Y116–O139 formed"}, {"state": "the leaving gas", "is": "a molecule of H₂O", "lengths_Å": {"H146–O132": 0.96}, "stiff_vibrations_per_cm": [1642, 3812, 3914], "bonded_neighbours_Å": {"O132": "H138 0.96, H146 0.96", "H146": "O132 0.96"}, "bader_charges_e": {"O132": -1.14, "H146": 0.57}, "homo_lumo_gap_eV": {"r²SCAN+rVV10": 7.22, "HSE06-D3(BJ)": 7.97}}]}, "structures": {"about": "Positions in Å of the reacting groups and the atoms that hold them, with the vacuum along +z. The slab is periodic in its plane, so two bonded atoms may be printed a cell apart. The minima and saddles are r²SCAN+rVV10's.", "the surface before the step": "O79 -1.75 9.91 11.91; O85 -3.65 6.19 12.19; O90 -7.34 10.98 13.35; O95 -4.05 10.66 13.53; O96 -5.49 7.84 13.59; O99 0.20 10.64 13.86; O101 -1.84 7.80 13.85; Y102 -1.98 10.01 14.15; Y111 -3.74 6.58 14.42; Y116 -5.79 9.73 14.57; O119 -5.57 5.26 14.93; O122 -2.07 5.19 14.87; O123 -1.95 12.15 14.87; O125 -7.68 8.67 15.10; O129 -5.70 11.98 15.56; O132 -3.90 8.73 15.70; H138 -3.75 8.74 16.64", "the surface after the step": "O79 -1.74 9.90 11.90; O85 -3.65 6.16 12.16; O90 -7.32 10.97 13.34; O95 -4.05 10.67 13.52; O96 -5.40 7.83 13.69; O99 0.22 10.67 13.82; O101 -1.95 7.82 13.97; Y102 -1.93 10.08 14.13; Y111 -3.77 6.35 14.39; Y116 -5.81 9.78 14.55; O119 -5.63 5.17 14.86; O122 -2.04 5.11 14.82; O123 -1.94 12.20 14.81; O125 -7.67 8.68 15.08; O129 -5.71 11.99 15.55; O139 -3.66 9.52 16.02; C140 -3.26 8.43 16.51; O141 -3.84 7.35 16.58; C142 -1.82 8.48 17.13; F143 -1.05 9.44 16.53; F144 -1.87 8.77 18.42; F145 -1.16 7.32 16.98"}, "notes_on_the_results": {"doubts": ["One of the potential's lowest adsorbed complexes reacted as DFT relaxed it, by this step or another, so there may be a way with no barrier, or a deeper well before the saddle."]}, "run_times": ["search for the step's paths with the learned potential PET-MAD and D3(BJ), 2 runs (146 atoms): 4,566 to 14,113 s each on 16 vCPUs (AMD EPYC, Intel Xeon).", "first guesses at the step's saddles with the learned potential PET-MAD and D3(BJ), 2 runs (146 atoms): 439 to 659 s each on 16 vCPUs (AMD EPYC, Intel Xeon).", "searches for saddles and their ends with a learned potential, and not DFT, 6 runs (146 atoms): 46 to 391 s each on one shared H100.", "turning groups about their bonds, with no energies, 2 runs: 2 to 7 s each on 4 vCPUs (AMD EPYC, Intel Xeon).", "relaxations with a learned potential, and not DFT, 3 runs (143 to 146 atoms): 45 to 61 s each on one shared H100.", "checks of the proposed structures with the learned potential PET-MAD and D3(BJ), 3 runs (146 atoms): 76 to 413 s each on 8 vCPUs (AMD EPYC).", "r²SCAN+rVV10 relaxation in our DFT code, with the learned potential PET-MAD choosing the steps, 9 runs (138 to 146 atoms): 70 to 946 s each on 16 vCPUs (AMD EPYC, Intel Xeon).", "r²SCAN+rVV10 single point in our DFT code, with a search for lower electronic states, 9 runs (138 to 146 atoms): 176 to 536 s each on 16 vCPUs (AMD EPYC, Intel Xeon).", "r²SCAN+rVV10 relaxation of a molecule in our DFT code, with the learned potential PET-MAD choosing the steps, 2 runs (3 to 8 atoms): 13 to 41 s each on 8 vCPUs (AMD EPYC).", "r²SCAN+rVV10 single point of a molecule in our DFT code, with a search for lower electronic states, 2 runs (3 to 8 atoms): 14 to 31 s each on 8 vCPUs (AMD EPYC).", "r²SCAN+rVV10 search for saddles and their ends in our DFT code, with the learned potential PET-MAD choosing the steps, 2 runs (146 atoms): 13,746 to 18,046 s each on 16 vCPUs (AMD EPYC).", "search for the lowest product with the learned potential PET-MAD and D3(BJ) (146 atoms): 525 s on 16 vCPUs (Intel Xeon).", "rev-vdW-DF2 single point of a molecule in our DFT code, with a search for lower electronic states, 2 runs (3 to 8 atoms): 11 to 19 s each on 8 vCPUs (AMD EPYC).", "RPBE single point of a molecule in our DFT code, with a search for lower electronic states, 2 runs (3 to 8 atoms): 6 to 16 s each on 8 vCPUs (AMD EPYC).", "HSE06-D3(BJ) single point of a molecule in our DFT code, with a search for lower electronic states, 2 runs (3 to 8 atoms): 11 to 36 s each on 8 vCPUs (AMD EPYC).", "ωB97M-V single point of a molecule in our DFT code, with a search for lower electronic states, 2 runs (3 to 8 atoms): 32 to 100 s each on 8 vCPUs (AMD EPYC).", "rev-vdW-DF2 single point in our DFT code, with a search for lower electronic states, 2 runs (138 to 143 atoms): 106 to 228 s each on 16 vCPUs (Intel Xeon).", "RPBE single point in our DFT code, with a search for lower electronic states, 2 runs (138 to 143 atoms): 125 to 163 s each on 16 vCPUs (Intel Xeon).", "HSE06-D3(BJ) single point in our DFT code, with a search for lower electronic states, 2 runs (138 to 143 atoms): 680 to 972 s each on 16 vCPUs (AMD EPYC, Intel Xeon).", "a run of our DFT code that needed more memory, 2 runs (138 to 143 atoms): 1,265 to 2,030 s each on 16 vCPUs (Intel Xeon).", "ωB97M-V single point in our DFT code, with a search for lower electronic states, 2 runs (138 to 143 atoms): 2,254 to 6,148 s each on 32 vCPUs (AMD EPYC 9755, Intel Xeon).", "r²SCAN+rVV10 force constants by finite differences in our DFT code, 2 runs (138 to 143 atoms): 709 to 1,029 s each on 16 vCPUs (Intel Xeon).", "r²SCAN+rVV10 force constants by finite differences in our DFT code, 2 runs (3 to 8 atoms): 37 to 60 s each on 8 vCPUs (AMD EPYC)."]}